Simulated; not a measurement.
{"formula": "TaNbRh2Sn2", "space_group": "Pm", "property": "relaxed structure and formation energy", "method": {"name": "r²SCAN", "program": "dft", "known_error": "On alloys and other crystals with few anions or none in our tests, it missed measured formation enthalpies by 0.05 eV per atom and volumes by 1.5% on average. Its competing phases and elements may have used any of our builds. Put on one zero, their energies agreed within 0.13 meV per atom in nine of ten, but about one magnetic run in fifty ended in another state."}, "notes": ["A learned potential took the relaxation's first steps, and DFT finished it. No distortion of lower symmetry was looked for, except any that an order of spins or orbitals brings, so the crystal may be unstable against one.", "The values with spin–orbit coupling rest on a further run, with no atom moved. All the others leave it out.", "The hull is built from a list of measured and predicted phases of these elements, in the same method. Most of those were relaxed by a learned potential and then loosely by DFT, which in a few left the potential's cell as it was.", "In our tests the cohesive energies of 22 transition metals missed by 0.4 eV per atom on average, and a compound carries its elements' errors in proportion.", "A label such as Ta1 counts that element's sites, in the structure's order.", "The formation energy is relative to bcc Ta, bcc Nb, fcc Rh and grey Sn.", "Our list of phases has no other structure of this formula, so none was compared.", "In an intermetallic compound, boride, carbide or silicide of a transition metal, the gap in r²SCAN can be too wide as well as too narrow."], "structure": {"cell": {"a": 8.712, "b": 4.356, "c": 13.07, "beta": 109.47}, "sites": [["Ta", "1a", 0, 0, 0], ["Ta", "1a", 0.2499, 0, 0.4999], ["Ta", "1a", 0.5001, 0, 0.0001], ["Ta", "1b", 0.125, 0.5, 0.7499], ["Nb", "1a", 0.7501, 0, 0.5002], ["Nb", "1b", 0.375, 0.5, 0.2501], ["Nb", "1b", 0.6252, 0.5, 0.7502], ["Nb", "1b", 0.8751, 0.5, 0.25], ["Rh", "1a", 0.1876, 0, 0.875], ["Rh", "1a", 0.4368, 0, 0.3755], ["Rh", "1a", 0.6879, 0, 0.8758], ["Rh", "1a", 0.9386, 0, 0.3754], ["Rh", "1b", 0.0622, 0.5, 0.1242], ["Rh", "1b", 0.3115, 0.5, 0.6248], ["Rh", "1b", 0.562, 0.5, 0.1242], ["Rh", "1b", 0.8138, 0.5, 0.6256], ["Sn", "1a", 0.1249, 0, 0.2497], ["Sn", "1a", 0.3751, 0, 0.75], ["Sn", "1a", 0.625, 0, 0.25], ["Sn", "1a", 0.8752, 0, 0.7504], ["Sn", "1b", 0.2499, 0.5, 0.9997], ["Sn", "1b", 0.5002, 0.5, 0.5004], ["Sn", "1b", 0.75, 0.5, 1.0001], ["Sn", "1b", 1.0001, 0.5, 0.5001]], "relaxed_in": "r²SCAN", "before_relaxation": {"source": "a calculated one from the Open Quantum Materials Database", "space_group": "Pm", "cell": {"a": 8.759, "b": 4.379, "c": 13.139, "beta": 109.47}, "sites": [["Ta", "1a", 0, 0, 0], ["Ta", "1a", 0.2501, 0, 0.4998], ["Ta", "1a", 0.5002, 0, 0], ["Ta", "1b", 0.1249, 0.5, 0.7498], ["Nb", "1a", 0.75, 0, 0.4999], ["Nb", "1b", 0.3752, 0.5, 0.25], ["Nb", "1b", 0.6252, 0.5, 0.7499], ["Nb", "1b", 0.8751, 0.5, 0.25], ["Rh", "1a", 0.1876, 0, 0.8749], ["Rh", "1a", 0.437, 0, 0.3753], ["Rh", "1a", 0.688, 0, 0.8757], ["Rh", "1a", 0.9386, 0, 0.3753], ["Rh", "1b", 0.0622, 0.5, 0.1242], ["Rh", "1b", 0.3116, 0.5, 0.6246], ["Rh", "1b", 0.5622, 0.5, 0.1242], ["Rh", "1b", 0.8136, 0.5, 0.6253], ["Sn", "1a", 0.125, 0, 0.2499], ["Sn", "1a", 0.3753, 0, 0.75], ["Sn", "1a", 0.6251, 0, 0.25], ["Sn", "1a", 0.8749, 0, 0.7499], ["Sn", "1b", 0.2501, 0.5, 1], ["Sn", "1b", 0.5003, 0.5, 0.5], ["Sn", "1b", 0.7501, 0.5, 0.9999], ["Sn", "1b", 0.9999, 0.5, 0.4999]]}}, "values": {"formation_energy_eV_per_atom": -0.552, "energy_above_hull_meV_per_atom": 0, "cohesive_energy_eV_per_atom": 5.85, "band_gap_eV": 1.05, "gap_is_direct": true, "least_direct_gap_eV": 1.05, "density_g_per_cm3": 10.19, "volume_Å3_per_atom": 19.48, "magnetic_order": "none", "formation_energy_with_spin_orbit_eV_per_atom": -0.551, "band_gap_with_spin_orbit_eV": 1.05, "least_direct_gap_with_spin_orbit_eV": 1.05, "dimensions_of_bonding": 3, "is_polar": true, "nearest_neighbours_Å": {"Rh–Sn": 2.66, "Ta–Rh": 2.66, "Nb–Rh": 2.67}, "neighbours": {"Ta1, Ta2, Ta3 and Ta4": "4 Rh at 2.66 to 2.67 Å and 6 Sn at 3.08 Å", "Nb1, Nb2, Nb3 and Nb4": "4 Rh at 2.67 to 2.68 Å and 6 Sn at 3.08 to 3.09 Å", "Rh1": "4 Sn at 2.67 Å and 4 Ta at 2.67 Å", "Rh2, Rh4 and Rh8": "1 Ta at 2.66 Å, 4 Sn at 2.67 to 2.68 Å and 3 Nb at 2.67 Å", "Rh3, Rh5 and Rh7": "2 Ta at 2.66 Å, 4 Sn at 2.66 to 2.67 Å and 2 Nb at 2.67 Å", "Rh6": "4 Sn (1 at 2.66 and 3 at 2.67 Å), 3 Ta (1 at 2.66 and 2 at 2.67 Å) and 1 Nb at 2.68 Å", "Sn1 and Sn6": "4 Rh at 2.67 to 2.68 Å, 2 Ta at 3.08 Å and 4 Nb at 3.08 Å", "Sn2 and Sn7": "4 Rh at 2.66 to 2.67 Å, 4 Ta at 3.08 Å and 2 Nb at 3.08 Å", "Sn3": "4 Rh (2 at 2.67 and 2 at 2.68 Å), 5 Nb at 3.08 Å and 1 Ta at 3.08 Å", "Sn4 and Sn8": "4 Rh at 2.66 to 2.67 Å, 3 Ta at 3.08 Å and 3 Nb at 3.08 Å", "Sn5": "4 Rh (2 at 2.66 and 2 at 2.67 Å), 5 Ta at 3.08 Å and 1 Nb at 3.09 Å"}, "lowest_mixture_of_other_formulas": [{"formula": "NbRhSn", "space_group": "F-43m", "share_of_atoms": 0.5, "formation_energy_eV_per_atom": -0.579}, {"formula": "TaRhSn", "space_group": "F-43m", "share_of_atoms": 0.5, "formation_energy_eV_per_atom": -0.524, "structure_is_from": "the Materials Project"}], "energy_above_that_mixture_meV_per_atom": -1}, "notes_on_the_results": {"notes": ["No moments survive from a start with parallel spins.", "The band gap is direct, at the zone-boundary point k = (0, 0.5, 0.5). Here k is in the reciprocal axes of the conventional cell."]}, "run_times": {"relaxation_and_ground_state": ["The learned potential PET-MAD, first guess at the structure, which DFT may not use (24 atoms): 15 s on 4 vCPUs (AMD EPYC).", "r²SCAN single point, 2 runs (24 atoms, 18 k-points): 21 s and 41 s (spin-polarised) on 4 vCPUs (AMD EPYC).", "r²SCAN single point (24 atoms, 100 k-points): 29 s on 16 vCPUs (AMD EPYC).", "r²SCAN relaxation (24 atoms, 18 k-points, 5 steps): 18 s on 16 vCPUs (AMD EPYC).", "r²SCAN single point with band energies, 3 runs (24 atoms, 18 k-points): from 19 s (bands at 15 k-points) to 38 s (bands at 72 k-points) on 16 vCPUs (AMD EPYC), summing to 87 s.", "r²SCAN+SOC single point with band energies (24 atoms, 18 k-points, bands at 10 k-points): 44 s on 16 vCPUs (AMD EPYC).", "Together these used 53 vCPU-minutes."]}}